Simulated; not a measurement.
{"formula": "Cs2PbAt2Cl2", "space_group": "I4/mmm", "property": "spin–orbit splittings at the band edges", "method": {"name": "r²SCAN with spin–orbit coupling", "program": "dft", "known_error": "In our tests on 11 semiconductors with no atom heavier than tellurium, r²SCAN's split-off energies were typically 5% under the measured ones (in Carrier and Wei, arXiv:cond-mat/0403409), while its gaps are usually too narrow, and its spin splittings have had only one test against measurement (Sakano et al., arXiv:1205.3005)."}, "notes": ["The bands, and so the gap, were made self-consistent with spin–orbit coupling, with no atom moved.", "The crystal has an inversion, which with time reversal keeps every level twofold, so no band's spins are split.", "Coordinates of k are in the reciprocal axes of the conventional cell.", "The remaining notes are on the crystal's structure and ground state.", "Nearly all the compounds of At from which the hull is built are copies of like elements' compounds, so a missing competing phase is likelier than usual.", "Spin–orbit coupling, left out unless a result names it, is strong in At. In our r²SCAN tests it raised four astatides' formation energies by 0.2 eV per At atom, lowered KAtF₄'s by as much, and narrowed the astatides' gaps by up to 0.9 eV.", "Without spin–orbit coupling, the gap in r²SCAN+rVV10 of a halide of Tl or Pb is typically about 10% too narrow.", "With spin–orbit coupling a gap in r²SCAN+rVV10 is usually too narrow, so it needn't be nearer the real one than the gap without."], "values": {"r²SCAN_gap_without_the_coupling_eV": 2.65, "r²SCAN_gap_with_the_coupling_eV": 1.55, "valence_top_at": "zone-boundary point k = (0.5, 0.5, 0)", "conduction_bottom_at": "zone-boundary point k = (0.5, 0.5, 0)", "valence_spin_splitting_meV": 0, "valence_spin_splitting_coefficient_α_eV_Å": 0, "conduction_spin_splitting_meV": 0, "conduction_spin_splitting_coefficient_α_eV_Å": 0}, "structure": {"cell": {"a": 5.665, "c": 19.136}, "sites": [["Cs", "4e", 0, 0, 0.3747], ["Pb", "2a", 0, 0, 0], ["At", "4e", 0, 0, 0.171], ["Cl", "4c", 0, 0.5, 0]], "relaxed_in": "r²SCAN+rVV10", "starting_structure": "a guess, made by putting other elements into another crystal's structure, with its cell estimated from like compounds, by learned potentials and a fit to DFT's volumes"}, "ground_state": {"method": "r²SCAN+rVV10", "program": "dft", "energy_above_hull_meV_per_atom": 0, "magnetic_order": "none"}, "notes_on_the_results": {"notes": ["Without the coupling, the conduction edge at the zone-boundary point k = (0.5, 0.5, 0) has three levels within 891 meV. With it, the second pair of levels there lies 1.28 eV higher than the first, and the third 1.72 eV higher. The closest fit to one threefold level has a split-off energy of 1.37 eV. That doesn't count as a value, since levels so far apart may be unrelated, and fit by chance.", "Without the coupling, the valence edge isn't a threefold level that lies clear of the other bands, so it gets no split-off energy."]}, "run_times": {"this_property": ["r²SCAN single point, 2 runs (7 atoms): 11 s (32 k-points) and 19 s (147 k-points) on 4 vCPUs (Intel Xeon).", "r²SCAN single point with band energies, 2 runs (7 atoms, 32 k-points): 15 s (bands at 14 k-points) and 22 s (bands at 41 k-points) on 4 vCPUs (Intel Xeon).", "r²SCAN+SOC single point with band energies (7 atoms, 32 k-points, with a search for the band edges over many further k-points): 47 s on 16 vCPUs (AMD EPYC).", "Together these used 17 vCPU-minutes."]}}